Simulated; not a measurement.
{"formula": "Ta3Ni20B6", "space_group": "Fm-3m", "property": "optical response and colour of a metal", "method": {"name": "r²SCAN", "program": "dft", "known_error": "In our tests on 21 metals, its reflectance near 633 nm missed the measured one by 4 percentage points in the median, but by 19 to 28 in copper, TiN and AuAl₂, and in an earlier test by 38 in VN."}, "notes": ["The spectrum is that of independent particles, without local fields or spin–orbit coupling. The free electrons' damping isn't calculated, but taken as 0.1 eV. The transitions between bands are smeared by 0.1 eV, and their lifetimes, which would smooth peaks and dips, are left out.", "A reflectance is a flat surface's at normal incidence, and the colour is that of its mirror reflection in daylight. They and ε are means over polarisations. The film is free-standing and has that mean ε, and the sunlight is AM1.5G. The sphere is far smaller than the wavelength, and a value for a range is a mean over photon energy.", "The lowest plasmon is taken as the first energy at which ε₁ rises through zero with an ε₂ under 2, or under 5 if that zero is sharp. The strongest peak of energy loss can lie far higher. Over 8 eV ε₁ often grazes zero, so the plasmon can be many eV wide, and another zero could have counted. Its energy hasn't been tested against measurement."], "values": {"unscreened_plasma_energy_of_free_electrons_eV": 2.44, "lowest_plasmon_eV": 20.63, "interband_onset_eV": null, "reflectance_percent": {"450 nm": 50, "550 nm": 56, "633 nm": 60, "650 nm": 60}, "permittivity_at_633_nm": {"ε1": 0.71, "ε2": 31}, "interband_ε2": {"0.5 eV": 63, "0.75 eV": 51, "1 eV": 37, "1.25 eV": 32, "1.5 eV": 39, "2 eV": 30, "3 eV": 19, "5 eV": 9.2}, "colour_CIELAB": {"L*": 80, "a*": 1, "b*": 5, "C*": 6}, "sunlight_absorbed_by_an_opaque_piece_percent": 42, "daylight_through_a_10_nm_film_percent": 19, "absorption_of_a_small_sphere_in_water_um2_per_um3": {"400 to 700 nm": 12, "700 to 1350 nm": 3.8}, "mean_interband_ε2_from_800_to_2500_nm": 43}, "structure": {"cell": {"a": 10.493}, "sites": [["Ta", "4a", 0, 0, 0], ["Ta", "8c", 0.25, 0.25, 0.25], ["Ni", "32f", 0.3842, 0.3842, 0.3842], ["Ni", "48h", 0, 0.1717, 0.1717], ["B", "24e", 0.2673, 0, 0]], "relaxed_in": "r²SCAN", "starting_structure": "a calculated one from the Materials Project"}, "ground_state": {"method": "r²SCAN", "program": "dft", "energy_above_hull_meV_per_atom": 0, "magnetic_order": "none"}, "notes_on_the_results": {"notes": ["The mean ε₁ first rises through zero at 0.37 eV, but with an ε₂ of 62 that is too damped to count as a plasmon. The lowest zero that is sharp, or has little loss, is the plasmon at 20.63 eV.", "The mean ε₂ of the transitions between bands is already over 1 at 0.3 eV, the lowest energy that is looked at, so no onset is given. A clear window, in which it stays under 1 just above the plasmon, is looked for only where the plasmon lies under 5 eV.", "The absorption of a small sphere of it in water has no strong, clear peak between 0.5 and 5 eV, but rises to 54 μm² per μm³ by 5 eV. The sphere's plasmon needs ε₁ near −3.5 and a small ε₂."]}, "run_times": {"this_property": ["r²SCAN single point with independent-particle optics (29 atoms, 6×6×6 k-mesh, 213 empty bands): 15 min on 16 vCPUs (AMD EPYC)."]}}